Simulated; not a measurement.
{"formula": "RhP2", "space_group": "P2_1/c", "property": "spin–orbit splittings at the band edges", "method": {"name": "r²SCAN with spin–orbit coupling", "program": "dft", "known_error": "In our tests on 11 semiconductors with no atom heavier than tellurium, r²SCAN's split-off energies were typically 5% under the measured ones (in Carrier and Wei, arXiv:cond-mat/0403409), while its gaps are usually too narrow, and its spin splittings have had only one test against measurement (Sakano et al., arXiv:1205.3005)."}, "notes": ["The bands, and so the gap, were made self-consistent with spin–orbit coupling, with no atom moved.", "The crystal has an inversion, which with time reversal keeps every level twofold, so no band's spins are split.", "Coordinates of k are in the reciprocal axes of the conventional cell."], "caution": "The crystal's structure or ground state is in some doubt; see the notes after the results.", "structure": {"cell": {"a": 5.766, "b": 5.81, "c": 5.858, "beta": 112.47}, "sites": [["Rh", "4e", 0.2278, 0.0016, 0.2105], ["P", "4e", 0.1656, 0.1226, 0.8131], ["P", "4e", 0.3398, 0.6199, 0.1335]], "relaxed_in": "r²SCAN", "starting_structure": "a calculated one from the Materials Project"}, "values": {"r²SCAN_gap_without_the_coupling_eV": 0.45, "r²SCAN_gap_with_the_coupling_eV": 0.45, "valence_top_at": "near k = (0.42, 0.5, −0.54)", "conduction_bottom_at": "Γ", "valence_spin_splitting_meV": 0, "valence_spin_splitting_coefficient_α_eV_Å": 0, "conduction_spin_splitting_meV": 0, "conduction_spin_splitting_coefficient_α_eV_Å": 0}, "measured": ["Measured: optical gap 1.0 eV (powder, 298 K, approximate, diffuse reflectance).", "Measured: optical gap 1.0 eV (300 K, direct, approximate)."], "ground_state": {"method": "r²SCAN", "program": "dft", "energy_above_hull_meV_per_atom": 0, "magnetic_order": "none"}, "notes_on_the_results": {"notes": ["Without the coupling, neither edge is a threefold level that lies clear of the other bands, so no split-off energy is given.", "The remaining notes are on the crystal's structure and ground state.", "In r²SCAN, a gap as narrow as this crystal's is often half the real one, or less."]}, "run_times": {"this_property": ["r²SCAN+SOC single point with band energies (12 atoms, 72 k-points, with a search for the band edges): 4.0 min on 16 vCPUs (AMD EPYC)."]}}